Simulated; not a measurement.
{"what": "the Si 2p and O 1s XPS lines at a defect", "defect": "a vacancy of O", "place": "2.2 Å into the amorphous SiO₂ from interface 1, the upper (001) face of Si₀.₅Ge₀.₅ under SiO₂", "stack": "HfO₂/SiO₂ on Si₀.₅Ge₀.₅(001)", "series": ["XPS lines: the vacancy at site 220 in a stack of HfO₂/SiO₂ on Si(001), and in stacks of the same bonding, by the channel's share of Ge"], "model": "The clean cell has 289 atoms and is 10.9 × 10.9 Å in the plane. It repeats 16 Å of Si₀.₅Ge₀.₅, 6 Å of amorphous SiO₂, 10 Å of amorphous HfO₂ and 6 Å of amorphous SiO₂, with no vacuum. The cell is a periodic stack of 16 Å of Si₀.₅Ge₀.₅(001), at Si's r²SCAN lattice in the plane, and 10 Å of amorphous HfO₂, of about 9.5 g/cm³, with 6 Å of amorphous SiO₂ between them on each side. The alloy is ordered, and its outermost plane on each face is all Si. The channel's two faces have 24 Si–O and 4 Si–H bonds, and 2 Si–Si between their own atoms. The film has just enough oxygen to close every shell. The learned potentials NEP89 and PET-MAD melted the film and cooled it over about 160 ps, with restraints that kept the faces' chosen bonds, the layers and a small dipole, and kept it from crystallising. It was chosen from several such quenches for a clean gap and a weak field in the channel, in r²SCAN, as HfO₂/SiO₂ on Si(001), whose elements were then changed. r²SCAN made and undid 12 defects in it, to let it settle, and relaxed its atoms and its period. A real interface has many local structures, and this is only one model.", "method": "XPS binding energies by ΔSCF in VASP 6.6.1, with plane waves to 420 eV and PAW potentials, in the screened hybrid HSE06, the meta-GGA r²SCAN and the GGA PBEsol, each self-consistent. A binding energy is the total energy with one core electron taken from one atom, less the ground state's, with the atoms held. The valence electrons relax about the hole. The hole is spherical and has no spin, and the other core electrons are frozen, so there are no multiplets, spin–orbit splittings, satellites or widths. The structures were relaxed beforehand in our DFT code's HSE06. The runs have the one k-point (¼, ¼, ¼). The electron leaves the cell, and the hole's periodic images are removed by this study's own solution of Komsa and Pasquarello's model, with the layers' calculated optical permittivities. That leaves a lone hole at its nearest interface, with the thick layer on each side going on for ever, and with any layer of under 8.5 Å between them as it is. No layer has free carriers. The defect has the lowest form that a search found near its site, from starts that were built by rule or proposed by learned potentials. It's named as it was built, and its bonds show what it became. Only a few of the added and near atoms have a hole. Most near ones were picked for a bond to an added atom or for the largest change of their potential in our DFT code, so they aren't typical. Each charge has the spin that a search for lower electronic states found in our DFT code, and keeps it with the hole. Of the charges that stayed at the defect, those given are up to three that HSE06 has lowest as the Fermi level crosses the gap of Si₀.₅Ge₀.₅, with the one at its top, and the neutral one of a bare O vacancy. None under −4 was tried, and those over +4 only for some impurities and added protons. The defect's own images are removed by that model too, with static permittivities, and its cell is lined up with the clean stack at the far atoms. The PAW files are Ge_d_GW, H, Hf_sv_GW, O and Si_GW. VASP's warning from BRMIX comes once, as a charged cell's run starts from neutral atoms' densities, and is harmless there. Where mixing didn't settle, a run went on by direct minimisation, and any error from FEXCP is that first try's.", "known_errors": "Against measurements, this study's HSE06 values (r²SCAN's at metals) were off on average by 0.32 eV (28.4%) in 55 shifts of atoms at interfaces or defects (with the right sign in 50 of the 51 of 0.3 eV or more), 0.33 eV (12.1%) in 16 shifts between layers (with the right sign in 16 of the 16 of 0.3 eV or more) and 0.42 eV (42% of a typical shift of 1 eV) in 38 lines counted from another element's or from a metal's Fermi level. Our marks are 25% with nine right signs in ten for each of the first two groups, and 0.5 eV for the third. By those, the first misses. Without GeO₂'s values, whose miss led us to change Ge's PAW file, the first group was 0.29 eV (26.6%) off, and the first misses. 49 more measured values have no calculated one. A measured peak's assignment to a bonding is itself often inferred, and some were measured on another shell, as Ga's and Ge's 3d. Of the shifts in the first two groups, Si's 36 were 0.20 eV (10.8%) off; O's 12 were 0.50 eV (32.1%) off. As a test of the frozen core, HSE06's shifts between gas molecules were set against all-electron ΔSCF in PySCF: Si 2p was, on average over 5 shifts, 0.26 eV (12%) too large; O 1s was, on average over 15 shifts, 0.02 eV (1%) off. In r²SCAN, a cell of twice the area moved six shifts in three clean stacks by up to 0.04 eV (4% of a shift of 1 eV), and a 4 × 4 mesh of k-points by up to 0.01. A shift between two layers includes this model's interface dipole. Its error can only be judged from the band offsets, which have the functional's own error too. In our DFT code's HSE06 its barrier for holes from amorphous HfO₂ into amorphous SiO₂, as a mean over its interfaces, is 0.54 eV (53%) under the median of 2 laboratories' measurements. Over this study's defects the size checks average 0.02, 0.03 and 0.07 eV at charges 0, ±1 and ±2 (about 9, 3 and 6% of the initial-state changes), though far-reaching forms have none. At ±3 and ±4, where few have one, the correction for the defect's images averages 0.4 eV (25%). No higher charge has one, so those are the least sure. ", "notes": ["No value is given where the far atoms' levels don't move as a lone hole would move them, so that its images can't be removed. That is so in HSE06 for O270 in the clean stack.", "A hole and its periodic images can pull an empty level under the filled ones, and the lowest state then has electrons in that level, which sudden photoemission need not put there. Where that happened or was likely, or the run didn't settle, the value is instead that of the state which direct minimisation reaches from the ground state's orbitals, with no empty bands, of which VASP warns. That is so in r²SCAN and PBEsol for O270 in the clean stack, O247 in the clean stack and O142 in the clean stack."], "conventions": "A shift is positive where the binding energy is higher, and counts from a layer's mean line in the clean stack: Si 2p from that of the Si₀.₅Ge₀.₅ and O 1s from that of the amorphous SiO₂ between interfaces 1 and 2. A mean line is that of the layer's regular inner atoms, with their mean initial state and the mean screening of up to three of them. A shift's initial-state part is that of the core's Kohn–Sham level in the ground state, and its final-state part is the rest, which comes from how the hole is screened. Each binding energy is calculated as a difference from the same line in a gas, and put on an absolute scale by the measured Si 2p at 107.3 eV in SiH₄ (as given in Ozaki, arXiv:1607.05544, 2016) and O 1s at 539.9 eV in H₂O (as given in Huang, J. Chem. Theory Comput., 20, 7990, 2024). A shift uses no measured value. The valence edge of Si₀.₅Ge₀.₅ is its bulk's, at the layer's middle in the clean stack, in each functional's own bands, and a crystal's includes spin–orbit coupling. Its distance from this cell's last filled level is our DFT code's, with r²SCAN's for PBEsol. A measurement from the Fermi level is higher by that level's height over the edge. An IAO charge is an atom's charge in our DFT code's intrinsic atomic orbitals, in HSE06, without the hole. Atoms keep their numbers in the clean stack. A depth counts from the plane that divides two layers, which an interface's own atoms can lie on either side of. Interface 1 is the upper (001) face of Si₀.₅Ge₀.₅ under SiO₂. Interface 2 is the first interface of SiO₂ with HfO₂. Interface 3 is the second interface of SiO₂ with HfO₂. Interface 4 is the lower (001) face of Si₀.₅Ge₀.₅ under SiO₂. Added atoms follow the last. A change is an atom's binding energy with the defect, less its own in the clean stack. Places in Å count from the defect's centre, with z across the layers. A size check is what a cell of twice the area, relaxed again, would add to a line's initial-state part, going by the potential at that atom in our DFT code's HSE06. The values don't include it.", "mean_lines_of_the_clean_stack": [{"line": "Si 2p", "layer": "Si₀.₅Ge₀.₅", "inner_atoms": 32, "of_which_a_hole_counts_in_the_mean": 1, "shift_eV": "the zero", "Si 2p binding energy from the valence edge of Si₀.₅Ge₀.₅, eV": {"HSE06": 99.69, "r²SCAN": 99.8, "PBEsol": 100.09}, "standard_deviation_of_their_initial_state_shifts_in_PBEsol_eV": 0.07, "slope_of_the_layer's_initial_state_shifts_along_z_in_PBEsol_eV_per_nm": 0.03, "part of the line that is screening by the other layers, in the continuum model, eV": 0.02}, {"line": "Si 2p", "layer": "amorphous SiO₂ between interfaces 1 and 2", "inner_atoms": 9, "of_which_a_hole_counts_in_the_mean": 3, "shift_eV": {"HSE06": 3.7, "r²SCAN": 3.79, "PBEsol": 3.4}, "Si 2p binding energy from the valence edge of Si₀.₅Ge₀.₅, eV": {"HSE06": 103.39, "r²SCAN": 103.59, "PBEsol": 103.49}, "standard_deviation_of_their_initial_state_shifts_in_PBEsol_eV": 0.22, "slope_of_the_layer's_initial_state_shifts_along_z_in_PBEsol_eV_per_nm": -0.36, "part of the line that is screening by the other layers, in the continuum model, eV": -0.56}, {"line": "O 1s", "layer": "amorphous SiO₂ between interfaces 1 and 2", "inner_atoms": 14, "of_which_a_hole_counts_in_the_mean": 3, "shift_eV": "the zero", "O 1s binding energy from the valence edge of Si₀.₅Ge₀.₅, eV": {"HSE06": 532.53, "r²SCAN": 532.81, "PBEsol": 532.93}, "standard_deviation_of_their_initial_state_shifts_in_PBEsol_eV": 0.16, "slope_of_the_layer's_initial_state_shifts_along_z_in_PBEsol_eV_per_nm": -0.36, "part of the line that is screening by the other layers, in the continuum model, eV": -0.55}, {"line": "O 1s", "layer": "amorphous HfO₂", "inner_atoms": 27, "of_which_a_hole_counts_in_the_mean": 2, "shift_eV": {"HSE06": -1.42, "r²SCAN": -1.46, "PBEsol": -1.39}, "O 1s binding energy from the valence edge of Si₀.₅Ge₀.₅, eV": {"HSE06": 531.11, "r²SCAN": 531.35, "PBEsol": 531.54}, "standard_deviation_of_their_initial_state_shifts_in_PBEsol_eV": 0.23, "slope_of_the_layer's_initial_state_shifts_along_z_in_PBEsol_eV_per_nm": 0.02, "part of the line that is screening by the other layers, in the continuum model, eV": 0.01}, {"line": "Si 2p", "layer": "amorphous SiO₂ between interfaces 3 and 4", "inner_atoms": 8, "of_which_a_hole_counts_in_the_mean": 3, "shift_eV": {"HSE06": 3.88, "r²SCAN": 3.96, "PBEsol": 3.54}, "Si 2p binding energy from the valence edge of Si₀.₅Ge₀.₅, eV": {"HSE06": 103.57, "r²SCAN": 103.76, "PBEsol": 103.63}, "standard_deviation_of_their_initial_state_shifts_in_PBEsol_eV": 0.54, "slope_of_the_layer's_initial_state_shifts_along_z_in_PBEsol_eV_per_nm": -0.12, "part of the line that is screening by the other layers, in the continuum model, eV": -0.57}, {"line": "O 1s", "layer": "amorphous SiO₂ between interfaces 3 and 4", "inner_atoms": 16, "of_which_a_hole_counts_in_the_mean": 3, "shift_eV": {"HSE06": -0.02, "r²SCAN": -0.03, "PBEsol": -0.04}, "O 1s binding energy from the valence edge of Si₀.₅Ge₀.₅, eV": {"HSE06": 532.51, "r²SCAN": 532.78, "PBEsol": 532.89}, "standard_deviation_of_their_initial_state_shifts_in_PBEsol_eV": 0.33, "slope_of_the_layer's_initial_state_shifts_along_z_in_PBEsol_eV_per_nm": -0.12, "part of the line that is screening by the other layers, in the continuum model, eV": -0.56}], "the_same_atoms_in_the_clean_stack": [{"atom": "Si160", "place": "2.5 Å into the amorphous SiO₂ from interface 1", "bonds_angstrom": {"O106": 1.604, "O220": 1.612, "O169": 1.618, "O236": 1.629}, "iao_charge": 1.84, "Si 2p shift, eV": {"HSE06": 3.7, "r²SCAN": 3.79, "PBEsol": 3.4}, "parts_of_PBEsol's_shift_eV": {"initial_state": 1.31, "final_state": 2.09}}, {"atom": "Si251", "place": "2.3 Å into the amorphous SiO₂ from interface 1", "bonds_angstrom": {"O289": 1.599, "O105": 1.615, "O220": 1.616, "O237": 1.632}, "iao_charge": 1.84, "Si 2p shift, eV": {"HSE06": 3.81, "r²SCAN": 3.9, "PBEsol": 3.5}, "parts_of_PBEsol's_shift_eV": {"initial_state": 1.42, "final_state": 2.08}}, {"atom": "O236", "place": "2.9 Å into the amorphous SiO₂ from interface 1", "bonds_angstrom": {"Si160": 1.629, "Si119": 1.634}, "bond_angles_degrees": [135], "iao_charge": -0.92, "O 1s shift, eV": {"HSE06": -0.01, "r²SCAN": -0.02, "PBEsol": -0.01}, "parts_of_PBEsol's_shift_eV": {"initial_state": -0.03, "final_state": 0.02}}], "with_the_defect": [{"charge": "0", "net_spin_moment_mu_B": 0, "Fermi levels at which our DFT code's HSE06 has it lowest of the charges that stayed at the defect, in eV over the valence edge of Si₀.₅Ge₀.₅ where that layer comes nearest, in a gap of 0.74 eV": [0.0, 0.74], "place": "2.3 Å into the amorphous SiO₂ from interface 1", "new_bonds_angstrom": {"Si160–Si251": 2.51}, "atoms_with_a_hole": [{"atom": "Si160", "which": "1.2 Å from the defect's centre", "place": "2.5 Å into the amorphous SiO₂ from interface 1", "bonds_angstrom": {"O106": 1.612, "O169": 1.631, "O236": 1.662, "Si251": 2.505}, "iao_charge": 1.39, "Si 2p shift, eV": {"HSE06": 3.0, "r²SCAN": 2.98, "PBEsol": 2.64}, "parts_of_PBEsol's_shift_eV": {"initial_state": 1.19, "final_state": 1.45}, "change_eV": {"HSE06": -0.7, "r²SCAN": -0.8, "PBEsol": -0.75}, "parts_of_PBEsol's_change_eV": {"initial_state": -0.12, "final_state": -0.63}, "size_check_eV": -0.04}, {"atom": "Si251", "which": "1.4 Å from the defect's centre", "place": "2.4 Å into the amorphous SiO₂ from interface 1", "bonds_angstrom": {"O289": 1.619, "O105": 1.632, "O237": 1.669, "Si160": 2.505}, "iao_charge": 1.38, "Si 2p shift, eV": {"HSE06": 3.13, "r²SCAN": 3.14, "PBEsol": 2.8}, "parts_of_PBEsol's_shift_eV": {"initial_state": 1.33, "final_state": 1.47}, "change_eV": {"HSE06": -0.68, "r²SCAN": -0.77, "PBEsol": -0.71}, "parts_of_PBEsol's_change_eV": {"initial_state": -0.09, "final_state": -0.62}, "size_check_eV": -0.04}, {"atom": "O236", "which": "2.6 Å from the defect's centre", "place": "2.9 Å into the amorphous SiO₂ from interface 1", "bonds_angstrom": {"Si119": 1.647, "Si160": 1.662}, "bond_angles_degrees": [139], "iao_charge": -0.91, "O 1s shift, eV": {"HSE06": -0.4, "r²SCAN": -0.41, "PBEsol": -0.4}, "parts_of_PBEsol's_shift_eV": {"initial_state": -0.11, "final_state": -0.29}, "change_eV": {"HSE06": -0.38, "r²SCAN": -0.39, "PBEsol": -0.39}, "parts_of_PBEsol's_change_eV": {"initial_state": -0.08, "final_state": -0.31}, "size_check_eV": 0.04}], "near_atoms_angstrom": {"Si160": [-0.87, 0.78, 0.22], "Si251": [1.21, -0.61, 0.15], "O106": [-1.04, 1.46, -1.24], "O105": [1.4, -1.09, -1.4], "O289": [0.82, -1.88, 1.07], "O169": [-0.39, 1.87, 1.33], "O236": [-2.44, 0.43, 0.66], "O237": [2.73, -0.05, 0.54], "Si282": [-0.06, 1.63, 2.89], "Si95": [-0.56, 2.11, -2.64], "Si94": [2.14, -0.54, -2.75], "O190": [1.37, 1.0, 3.25], "O101": [-3.41, -0.25, -1.56], "O127": [-1.19, 0.63, 3.53], "Si119": [-3.8, -0.22, 0.01], "Si138": [1.02, -2.9, 2.3], "O99": [0.57, 3.2, -2.19]}, "PBEsol's initial-state changes of the near atoms' lines, with no hole, eV": {"Si160 2p": -0.12, "Si251 2p": -0.09, "O106 1s": 0.01, "O105 1s": 0.1, "O289 1s": 0.12, "O169 1s": 0.02, "O236 1s": -0.08, "O237 1s": -0.04, "Si282 2p": -0.04, "Si95 2p": -0.02, "Si94 2p": 0.06, "O190 1s": -0.01, "O101 1s": -0.06, "O127 1s": -0.01, "Si119 2p": 0.08, "Si138 2p": 0.06, "O99 1s": 0.0}}], "agreement_of_the_functionals_on_the_changes": {"margin": 0.1, "all methods": {"on_each_atom's_sign": {"agree": 3, "disagree": 0}, "on_each_pair's_order": {"agree": 2, "disagree": 0, "too_close_to_tell": 1}}, "r²SCAN against HSE06": {"on_each_atom's_sign": {"agree": 3, "disagree": 0}, "on_each_pair's_order": {"agree": 2, "disagree": 0, "too_close_to_tell": 1}, "mean_difference": -0.0667, "mean_absolute_difference_as_percent_of_the_mean_size": 11.4, "mean_absolute_difference_in_changes_between_atoms_as_percent_of_their_mean_size": 28.1}, "PBEsol against HSE06": {"on_each_atom's_sign": {"agree": 3, "disagree": 0}, "on_each_pair's_order": {"agree": 2, "disagree": 0, "too_close_to_tell": 1}, "mean_difference": -0.03, "mean_absolute_difference_as_percent_of_the_mean_size": 5.1, "mean_absolute_difference_in_changes_between_atoms_as_percent_of_their_mean_size": 12.5}}, "median minutes for one hole on 32 CPUs, with each functional starting from the last one's orbitals": {"PBEsol": 15.2, "r²SCAN": 11.9, "HSE06": 89.7}, "run_times": ["single points of the ground state in VASP, in PBEsol, then r²SCAN, then HSE06, 2 runs (288 to 289 atoms): 7,723 to 10,082 s each on 32 vCPUs (AMD EPYC).", "single points with a core hole in VASP, in PBEsol, then r²SCAN, then HSE06, 22 runs (288 to 289 atoms): 4,735 to 29,966 s each on 32 vCPUs (AMD EPYC, Intel Xeon).", "single points with a core hole and no empty bands in VASP, from PBEsol's ground state, in PBEsol, then r²SCAN, 3 runs (289 atoms): 1,320 to 2,032 s each on 32 vCPUs (AMD EPYC)."]}